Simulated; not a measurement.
{"formula": "K2NbBrCl6", "space_group": "P1", "property": "relaxed structure and formation energy", "method": {"name": "r²SCAN+rVV10", "program": "dft"}, "notes": ["DFT took every step of the relaxation. No distortion of lower symmetry was looked for, except any that an order of spins or orbitals brings, so the crystal may be unstable against one.", "The hull is built from a list of measured and predicted phases of these elements, in the same method. Most of those were relaxed by a learned potential and then loosely by DFT, which in a few left the potential's cell as it was.", "In our tests the cohesive energies of 22 transition metals missed by 0.4 eV per atom on average, and a compound carries its elements' errors in proportion.", "A label such as K1 counts that element's sites, in the structure's order.", "The formation energy is relative to bcc K, bcc Nb, solid Br₂ and Cl₂ molecules.", "Our list of phases has no other structure of this formula, so none was compared."], "caution": "Some of these results are doubtful; see the notes after them.", "values": {"formation_energy_eV_per_atom": -1.755, "energy_above_hull_meV_per_atom": 80, "cohesive_energy_eV_per_atom": 3.55, "band_gap_eV": 1.08, "gap_is_direct": true, "least_direct_gap_eV": 1.08, "density_g_per_cm3": 2.3, "volume_Å3_per_atom": 33.54, "magnetic_order": "none", "dimensions_of_bonding": 3, "is_polar": true, "nearest_neighbours_Å": {"Nb–Cl": 2.31, "K–Br": 3.1, "K–Cl": 3.15}, "neighbours": {"K1": "1 Br at 3.10 Å and 8 Cl at 3.15 to 3.76 Å [1 more Cl at 3.90 Å]", "K2": "4 Cl (2 at 3.21, 1 at 3.37 and 1 at 3.42 Å) and 2 Br at 3.27 and 3.35 Å [1 more Cl at 4.03 Å]", "Nb": "6 Cl at 2.31 to 2.43 Å [NbCl₆ octahedron, angles 86 to 94°]", "Br": "3 K (1 at 3.10, 1 at 3.27 and 1 at 3.35 Å)", "Cl1, Cl3 and Cl5": "1 Nb at 2.37 to 2.40 Å and 2 K at 3.15 to 3.42 Å", "Cl2": "1 Nb at 2.31 Å and 1 K at 3.42 Å", "Cl4": "1 Nb at 2.43 Å and 3 K (1 at 3.19, 1 at 3.21 and 1 at 3.36 Å)", "Cl6": "1 Nb at 2.34 Å and 2 K at 3.18 and 3.76 Å"}, "lowest_mixture_of_other_formulas": [{"formula": "KNbCl6", "space_group": "C2/c", "share_of_atoms": 0.8, "formation_energy_eV_per_atom": -1.798, "structure_is_by_analogy": true}, {"formula": "KBr", "space_group": "Fm-3m", "share_of_atoms": 0.2, "formation_energy_eV_per_atom": -1.979, "structure_is_from": "the Materials Project"}], "energy_above_that_mixture_meV_per_atom": 80, "lower_form_from_a_second_start": {"space_group": "P1", "cell": {"a": 6.211, "b": 6.733, "c": 8.1, "alpha": 74.49, "beta": 88.55, "gamma": 83.26}, "sites": [["K", "1a", 0, 0, 0], ["K", "1a", 0.5442, 0.1475, 0.5297], ["Nb", "1a", 0.4685, 0.4857, 0.0308], ["Br", "1a", 1.0577, 0.0585, 0.6005], ["Cl", "1a", 0.2914, 0.5996, 0.2571], ["Cl", "1a", 0.391, 0.1387, 0.164], ["Cl", "1a", 0.6566, 0.3754, 0.8054], ["Cl", "1a", 0.5614, -0.1746, 0.9065], ["Cl", "1a", 0.7956, 0.3965, 0.1941], ["Cl", "1a", 1.1536, 0.553, 0.8695]]}}, "structure": {"cell": {"a": 6.526, "b": 6.917, "c": 8.659, "alpha": 75.76, "beta": 83.64, "gamma": 62.28}, "sites": [["K", "1a", 0, 0, 0], ["K", "1a", 0.3999, 0.3556, 0.6245], ["Nb", "1a", 0.306, 0.3188, 0.1393], ["Br", "1a", 0.9357, 0.2633, 0.6489], ["Cl", "1a", 0.1166, 0.5915, 0.2948], ["Cl", "1a", 0.2203, 0.0575, 0.3166], ["Cl", "1a", 0.422, 0.5556, 0.9372], ["Cl", "1a", 0.4954, 0.0423, 0.9767], ["Cl", "1a", 0.6518, 0.1974, 0.2791], ["Cl", "1a", 0.9609, 0.4766, 0.9956]], "relaxed_in": "r²SCAN+rVV10", "before_relaxation": {"source": "a calculated one from the Alexandria database", "space_group": "P1", "cell": {"a": 6.587, "b": 7.394, "c": 9.336, "alpha": 73.24, "beta": 89.6, "gamma": 67.99}, "sites": [["K", "1a", 0, 0, 0], ["K", "1a", 0.4297, 0.1712, 0.583], ["Nb", "1a", 0.3232, 0.3417, 0.1068], ["Br", "1a", 0.9402, 0.1439, 0.6469], ["Cl", "1a", 0.1746, 0.5513, 0.2658], ["Cl", "1a", 0.2525, 0.0677, 0.2791], ["Cl", "1a", 0.4032, 0.6037, 0.9345], ["Cl", "1a", 0.4692, 0.1193, 0.95], ["Cl", "1a", 0.6775, 0.2077, 0.2434], ["Cl", "1a", 0.9727, 0.4664, 0.969]]}}, "notes_on_the_results": {"notes": ["The crystal's relaxation moved far from the starting structure.", "Started from a learned potential's guess instead, DFT relaxes the crystal into another form, with space group P1 and 32.42 Å³ per atom, which is 9 meV per atom lower, and which the energy above the hull doesn't count.", "Neighbours in that form: K1 has 8 Cl at 3.15 to 3.82 Å and 1 Br at 3.17 Å [1 more Cl at 4.07 Å]. K2 has 5 Cl at 3.15 to 3.47 Å and 2 Br at 3.16 and 3.21 Å. Nb has 6 Cl at 2.31 to 2.40 Å [NbCl₆ octahedron, angles 86 to 92°]. Br has 3 K (1 at 3.16, 1 at 3.17 and 1 at 3.21 Å). Cl1, Cl2 and Cl3 have 1 Nb at 2.37 to 2.40 Å and 2 K at 3.15 to 3.47 Å. Cl4 has 1 Nb at 2.37 Å and 3 K (1 at 3.23, 1 at 3.27 and 1 at 3.67 Å). Cl5 and Cl6 have 1 Nb at 2.31 to 2.38 Å and 2 K at 3.26 to 3.82 Å.", "The other values and the later notes are of the crystal, and not of that form.", "No moments survive from a start with parallel spins.", "The band gap is direct, at Γ.", "At its size, the gap in r²SCAN+rVV10 is typically 20 to 40% too narrow, by our tests, and can be under half the real one."], "on_the_method": {"known_error": "On compounds with a large volume per atom in our tests, it missed measured formation enthalpies by 0.06 eV per atom and volumes by 1.7% on average. Its competing phases and elements may have used any of our builds. Put on one zero, their energies agreed within 0.13 meV per atom in nine of ten, but about one magnetic run in fifty ended in another state."}}, "run_times": {"relaxation_and_ground_state": ["The learned potential PET-MAD, first guess at the structure, which DFT may not use (10 atoms): 18 s on 4 vCPUs (AMD EPYC).", "r²SCAN+rVV10 single point, 3 runs (10 atoms): from 13 s (140 k-points) to 19 s (120 k-points) on 16 vCPUs (Intel Xeon), summing to 47 s.", "r²SCAN+rVV10 single point (10 atoms, 24 k-points, spin-polarised): 37 s on 4 vCPUs (Intel Xeon).", "r²SCAN+rVV10 relaxation, 5 runs (10 atoms): from 5 s (36 k-points, 2 steps) to 26 s (32 k-points, 13 steps) on 16 vCPUs (Intel Xeon), summing to 74 s.", "r²SCAN+rVV10 single point with band energies, 2 runs (10 atoms, 32 k-points): 9 s (bands at 29 k-points) and 18 s (bands at 116 k-points) on 16 vCPUs (Intel Xeon).", "Together these used 43 vCPU-minutes."]}}